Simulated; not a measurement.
{"formula": "IrAs3", "space_group": "Im-3", "property": "the elastic constants, and the bulk, shear and Young's moduli", "method": {"name": "small strains, starting from the crystal as relaxed in vdW-DF-cx", "program": "VASP 6.6.1", "run_in": "vdW-DF-cx", "as_run": ["VASP strained the relaxed crystal, in vdW-DF-cx."], "in_general": "The cell is strained slightly along each independent direction, its atoms are relaxed, and the elastic constants are read from the stresses, in the ground state's own method and magnetic order. The moduli are Hill's means for a dense polycrystal at 0 K. They say how a perfect crystal gives at first, and nothing of when it yields or breaks. Our DFT code, VASP or ABINIT gives the forces and stresses, and our own scripts fit the constants to them. Outside our DFT code they also relax the atoms, and they correct VASP's stress for its cutoff."}, "notes": ["VASP strained the relaxed crystal, in vdW-DF-cx."], "values": {"bulk_modulus_in_GPa": 141, "shear_modulus_in_GPa": 89, "Young's_modulus_in_GPa": 220}, "structure": {"cell": {"a": 8.502}, "sites": [["Ir", "8c", 0.25, 0.25, 0.25], ["As", "24g", 0, 0.1459, 0.3479]], "relaxed_in": "vdW-DF-cx", "starting_structure": "a measured one from the Crystallography Open Database"}, "notes_on_the_results": {"notes": ["Elastic constants in GPa (atoms relaxed under strains of about 1%): C₁₁ = 272, C₁₂ = 75.3, C₄₄ = 83.2.", "A polycrystal, by Hill's mean: bulk modulus 141 GPa, shear modulus 88.9 GPa, Young's modulus 220 GPa, Poisson's ratio 0.24."]}, "run_times": {"this_calculation": ["The learned potential PET-OMat, finite-difference Hessian to precondition DFT's relaxation, 2 runs (16 atoms): 11 to 12 s each on 4 vCPUs (AMD EPYC).", "VASP, vdW-DF-cx relaxation in a fixed cell for the elastic constants, 2 runs (16 atoms, 8×8×8 k-mesh, 3 steps): 22 to 23 min each on 32 vCPUs (AMD EPYC).", "Together these used 24 vCPU-hours."]}}